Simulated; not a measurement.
{"formula": "V3Cr3As2", "space_group": "R32", "property": "a calculation that gave no result", "of": {"calculation": "magnetocrystalline anisotropy", "settings": {"functional": "r2SCAN", "self-consistent": false}}, "method": {"name": "magnetocrystalline anisotropy, for the crystal as relaxed in r²SCAN", "program": "dft"}, "notes": ["The remaining notes are on the crystal's structure and ground state.", "r²SCAN puts the magnetic metals Cr, Fe and Co too low in energy beside many of their compounds, so one that has been made can seem unstable, most of all where that element is among its competing phases."], "caution": "The crystal's structure or ground state is in some doubt; see the notes after the results.", "structure": {"cell": {"a": 6.535, "c": 8.025}, "sites": [["V", "9d", 0.2489, 0, 0], ["Cr", "9e", 0.7484, 0, 0.5], ["As", "6c", 0, 0, 0.253]], "relaxed_in": "r²SCAN", "starting_structure": "a calculated one, made by putting other elements into a structure from the Materials Project or the Crystallography Open Database and relaxing it with the learned potential PET-OMat"}, "ground_state": {"method": "r²SCAN", "program": "dft", "energy_above_hull_meV_per_atom": 130, "magnetic_order": "ferrimagnetic"}, "notes_on_the_results": {"notes": ["The anisotropy is not settled, since spin–orbit coupling cants the spins or mixes the levels too strongly for second variation to hold. Second variation gives K = −0.60 MJ/m³, which isn't given as a value. Spin–orbit coupling is added to the collinear state by second variation. In r²SCAN the spin moments within atomic spheres are V −0.40, Cr 0.77 μB. The net spin moment gives μ₀M = 0.11 T. The magnetic atoms are taken to be those of V and Cr. The finest k-mesh has 13,500 points, with 65 empty bands and a smearing of 0.1 eV.", "The remaining notes are on the crystal's structure and ground state.", "DFT often gives a metal weak moments that the real one lacks, so this one's may not be real."]}, "run_times": {"this_calculation": ["r²SCAN single point with force-theorem magnetic anisotropy (8 atoms, 500 k-points, spin-polarised): 2.2 min on 4 vCPUs (AMD EPYC).", "r²SCAN single point with force-theorem magnetic anisotropy, 2 runs (8 atoms, 500 k-points, spin-polarised): 1.9 min (4,000-point k-mesh for the non-self-consistent bands) and 4.5 min (13,500-point k-mesh for the non-self-consistent bands) on 16 vCPUs (AMD EPYC).", "pymatgen, Ewald sums of magnetic dipoles: 1 s on 4 vCPUs (Intel Xeon).", "Together these used 1.8 vCPU-hours."]}}